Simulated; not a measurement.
{"formula": "LiZnInF6", "space_group": "P4_2nm", "property": "refractive index and optical absorption", "method": {"name": "r²SCAN by independent particles, moved to HSE06's gap, without excitons, local fields, phonons or spin–orbit coupling", "program": "dft", "known_error": "In our tests on 54 crystals with direct gaps over 1.2 eV, it missed the refractive index measured below the gap by 3% on average, while Abbe numbers were about a quarter too high, and absorption near the edge was often only half the measured."}, "notes": ["The onsets rest on HSE06's gap, which is too narrow in such halides, and leave out excitons, which lower a real edge and so take back part of that error. In our tests on five, that gap lay from 1.5 eV under the measured edge of absorption to 0.3 above it.", "The remaining notes are on the crystal's structure and ground state.", "The gap of a halide in r²SCAN is typically 25 to 35% too narrow, by our tests."], "values": {"refractive_index_at_long_wavelengths": 1.47, "electronic_permittivity": 2.17, "refractive_index_at_589_nm": 1.48, "refractive_index_at_589_nm_by_polarisation": {"across c": 1.47, "along c": 1.5}, "birefringence_at_long_wavelengths": 0.025, "birefringence_at_589_nm": 0.026, "abbe_number": 86, "onset_of_direct_absorption_at_1_per_μm_eV": 7.22, "onset_above_band_gap_eV": 0.68, "onset_of_direct_absorption_at_10_per_μm_eV": 8.04, "direct_absorption_at_589_nm_per_μm": 0, "efficiency_of_an_ideal_solar_cell_0.5_μm_thick_by_direct_absorption_percent": 0.0}, "structure": {"cell": {"a": 4.764, "c": 9.446}, "sites": [["Li", "2a", 0, 0, 0], ["Zn", "2a", 0, 0, 0.331], ["In", "2a", 0, 0, 0.6652], ["F", "4c", 0.1918, 0.1918, 0.1654], ["F", "4c", 0.1983, 0.1983, 0.4952], ["F", "4c", 0.2005, 0.2005, 0.8329]], "relaxed_in": "r²SCAN", "starting_structure": "a calculated one from the Alexandria database"}, "ground_state": {"method": "r²SCAN", "program": "dft", "energy_above_hull_meV_per_atom": 6, "magnetic_order": "none"}, "notes_on_the_results": {"notes": ["Every transition is moved up by 1.76 eV, which makes the least direct gap 6.81 eV, as in HSE06. The band gap in HSE06 is 6.54 eV, and without phonons nothing is absorbed between the two.", "The transition across r²SCAN's least direct gap, at Γ, is forbidden or nearly so: its Kane energy 2|p|²/m is under 0.01 eV. The first transition at that point whose mean Kane energy is 1 eV or more lies 0.86 eV higher.", "Direct absorption that is under 1 per μm, but can still matter in a thick piece, begins at the least direct gap of 6.81 eV.", "Some polarisation reaches 1 per μm at 7.18 eV, and at 7.31 eV all of them do, a spread of 0.14 eV. By axis, it is first reached at 7.18 eV across c and 7.31 eV along c.", "Up to 14 eV, the mean ε₂, smoothed by 0.1 eV, has peaks of 1.1 at 8.9 eV, 1.1 at 9.8 eV, 1.2 at 11.4 eV and 1.6 at 13.7 eV."]}, "run_times": {"this_property": ["HSE06 single point with band energies (18 atoms, 32 k-points, bands at 1 k-point): 23 s on 16 vCPUs (Intel Xeon).", "r²SCAN single point with independent-particle optics (18 atoms, 72 k-points, 119 bands, k·p interpolation between the k-points): 77 s on 4 vCPUs (Intel Xeon).", "r²SCAN single point with independent-particle optics (18 atoms, 72 k-points, 1 k-point for the optics, 32 empty bands): 34 s on 4 vCPUs (Intel Xeon).", "Together these used 14 vCPU-minutes."]}}